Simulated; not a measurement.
{"formula": "Cs2EuSnCl6", "space_group": "Fm-3m", "property": "effective masses", "method": {"name": "r²SCAN+rVV10 without spin–orbit coupling or phonons, as the bare bands' conductivity masses, averaged over each edge's carriers at 300 K", "program": "The DFT code and BoltzTraP2 26.3.1", "known_error": "We have no test on magnets or on bands as narrow as its holes', whose masses depend strongly on the functional, and whose real carriers often hop as small polarons."}, "notes": ["The distance to the next band is the least at one k-point, among the states within 0.1 eV of the edge.", "A density-of-states mass is that of one band with both spins which would hold as many carriers.", "Spin–orbit coupling on its heavy atoms can change the masses markedly.", "The moments are held in their order, which a real crystal may have lost at 300 K. Another order, even of nearly the same energy, can halve or double a heavy mass.", "r²SCAN+rVV10 puts europium's filled 4f states too high, so the holes here may be theirs where a real crystal's aren't.", "The remaining notes are on the crystal's structure and ground state.", "r²SCAN can make the volume of a compound of divalent Eu 5% too small.", "r²SCAN puts europium's filled 4f states too high, so the real gap may be much wider than r²SCAN's.", "With spin–orbit coupling a gap in r²SCAN+rVV10 is usually too narrow, so it needn't be nearer the real one than the gap without.", "r²SCAN+rVV10 can choose the wrong magnetic order, or give one to a crystal that really has none."], "caution": "Some of these results are doubtful; see the notes after them.", "values": {"electron_mass_mₑ": 0.6, "electron_density_of_states_mass_mₑ": 0.92, "effective_density_of_conduction_states_at_300_K_per_cm3": 2.2e+19, "conduction_bottom_at": "L", "distance_to_the_next_conduction_band_of_its_spin_eV": 0.31, "distance_to_the_conduction_bottom_of_the_other_spin_eV": 0.2, "hole_mass_mₑ": 28, "hole_density_of_states_mass_mₑ": 23, "effective_density_of_valence_states_at_300_K_per_cm3": 2.8e+21, "valence_top_at": "L", "distance_to_the_next_valence_band_of_its_spin_eV": 0.0, "distance_to_the_valence_top_of_the_other_spin_eV": 2.63}, "structure": {"cell": {"a": 11.136}, "sites": [["Cs", "8c", 0.25, 0.25, 0.25], ["Eu", "4a", 0, 0, 0], ["Sn", "4b", 0.5, 0.5, 0.5], ["Cl", "24e", 0.2501, 0, 0]], "relaxed_in": "r²SCAN+rVV10", "starting_structure": "a calculated one from the Alexandria database"}, "ground_state": {"method": "r²SCAN+rVV10", "program": "dft", "energy_above_hull_meV_per_atom": 48, "magnetic_order": "ferromagnetic"}, "notes_on_the_results": {"notes": ["The gap of these bands, 1.00 eV, is well under HSE06's, 2.84, so their edges may be other states than the real ones, or have other shapes.", "The remaining notes are on the crystal's structure and ground state.", "The spins lie 7.9 Å or more apart and hardly couple, so they would be paramagnetic at all but the lowest temperatures."]}, "run_times": {"this_property": ["r²SCAN+rVV10 single point with band energies, 5 runs (10 atoms, 128 k-points, spin-polarised): from 9 s (bands at 16 k-points) to 48 s (bands at 320 k-points) on 16 vCPUs (Intel Xeon), summing to 2.5 min.", "BoltzTraP2, band interpolation and Boltzmann transport (10 atoms, 11 bands, 234 irreducible k-points): 6 s on 4 vCPUs (Intel Xeon).", "Together these used 40 vCPU-minutes."]}}